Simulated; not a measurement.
{"formula": "RbZnP", "space_group": "P-6m2", "property": "effective masses", "method": {"name": "r²SCAN+rVV10 without spin–orbit coupling or phonons, as the bare bands' conductivity masses, averaged over each edge's carriers at 300 K", "program": "The DFT code and BoltzTraP2 26.3.1", "known_error": "In our tests against HSE06 with spin–orbit coupling, r²SCAN's mean masses were 8% off for the electrons of 12 semiconductors and 13% off for the holes of nine, which were mostly too light."}, "notes": ["A carrier's mass is the harmonic mean over directions.", "The distance to the next band is the least at one k-point, among the states within 0.1 eV of the edge.", "Spin–orbit coupling splits a degenerate valence top, and can make the holes' density-of-states mass lighter."], "caution": "The crystal's structure or ground state is in some doubt; see the notes after the results.", "values": {"electron_mass_mₑ": 0.21, "electron_masses_by_direction_mₑ": {"in the ab plane": 0.2, "along c": 0.26}, "electron_density_of_states_mass_mₑ": 0.2, "effective_density_of_conduction_states_at_300_K_per_cm3": 2.3e+18, "conduction_bottom_at": "Γ", "distance_to_the_next_conduction_band_eV": 1.25, "hole_mass_mₑ": 0.47, "hole_masses_by_direction_mₑ": {"in the ab plane": 0.31, "along c": 12}, "hole_density_of_states_mass_mₑ": 1.5, "effective_density_of_valence_states_at_300_K_per_cm3": 4.5e+19, "valence_top_at": "A", "distance_to_the_next_valence_band_eV": 0.0}, "structure": {"cell": {"a": 4.062, "c": 5.381}, "sites": [["Rb", "1a", 0, 0, 0], ["Zn", "1d", "1/3", "2/3", 0.5], ["P", "1f", "2/3", "1/3", 0.5]], "relaxed_in": "r²SCAN+rVV10", "starting_structure": "a calculated one from the Alexandria database"}, "ground_state": {"method": "r²SCAN+rVV10", "program": "dft", "energy_above_hull_meV_per_atom": 0, "magnetic_order": "none"}, "notes_on_the_results": {"notes": ["Two bands meet at the valence top, to within 5 meV.", "The remaining notes are on the crystal's structure and ground state.", "At its size, the gap in r²SCAN+rVV10 is typically 20 to 40% too narrow, by our tests, and can be under half the real one."]}, "run_times": {"this_property": ["r²SCAN+rVV10 single point with band energies, 6 runs (3 atoms, 180 k-points): from 7 s (bands at 108 k-points) to 16 s (bands at 320 k-points) on 4 vCPUs (Intel Xeon), summing to 64 s.", "BoltzTraP2, band interpolation and Boltzmann transport (3 atoms, 3 bands, 431 irreducible k-points): 43 s on 4 vCPUs (Intel Xeon).", "Together these used 7.1 vCPU-minutes."]}}